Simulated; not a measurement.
{"formula": "Ni3S2", "space_group": "R32", "property": "sound speeds, the Debye temperature, and rough estimates of the thermal conductivity", "method": {"name": "Christoffel's equation for sound, starting from the crystal as relaxed in rev-vdW-DF2", "program": "VASP 6.6.1", "run_in": "rev-vdW-DF2", "by_quantity": ["Debye temperature, longitudinal speed of sound, transverse speed of sound: rev-vdW-DF2, from the elastic constants"], "in_general": "The elastic constants, from strained cells in the ground state's own method, give the speeds and the Debye temperature. Cahill's model gives the conductivity of a glass, and Slack's formula a rough one for the crystal, with no scattering calculated and the anharmonicity guessed from Poisson's ratio. In our test on 51 measured crystals, with r²SCAN's elastic constants, Slack's was typically off by a factor of 2.6, either way. The ground state's own program gives the stresses. Our own scripts fit the elastic constants to them, and apply the published formulas."}, "values": {"longitudinal_sound_speed_of_a_polycrystal_in_km/s": 5.91, "shear_sound_speed_of_a_polycrystal_in_km/s": 3.08, "Debye_mean_of_the_sound_speeds_in_km/s": 3.43, "highest_sound_speed_in_any_direction_in_km/s": 6.1, "lowest_sound_speed_in_any_direction_in_km/s": 2.81, "acoustic_impedance_of_a_polycrystal_in_MRayl": 35.5, "Debye_temperature_from_the_elastic_constants_in_K": 432, "least_lattice_thermal_conductivity_at_300_K_by_Cahill's_model_in_W/(m_K)": 1.03, "lattice_thermal_conductivity_at_300_K_by_Slack's_formula_in_W/(m_K)": null}, "structure": {"cell": {"a": 5.703, "c": 7.066}, "sites": [["Ni", "9d", 0.745, 0, 0], ["S", "6c", 0, 0, 0.2478]], "relaxed_in": "rev-vdW-DF2", "starting_structure": "a measured one from the Crystallography Open Database"}, "notes_on_the_results": {"notes": ["Sound, from the elastic constants by VASP's rev-vdW-DF2: in a polycrystal 5.91 km/s lengthwise and 3.08 in shear, from a bulk modulus of 134 GPa, a shear modulus of 57.0 GPa and a density of 6.01 g/cm³. Its acoustic impedance is 35.5 MRayl.", "The three waves' speeds in km/s are 6.08, 3.09 and 2.81 along a; 6.10, 2.97 and 2.97 along c. Over all directions they range from 2.81 to 6.10.", "Debye temperature: 432 K, from a mean speed of 3.43 km/s, which is over the single crystal's directions and weights the slowest waves most.", "Cahill's model gives 1.03 W/(m K) at 300 K for the conductivity that its lattice would have as a glass, which is roughly the least that it could have.", "In rev-vdW-DF2 it is a metal, whose electrons carry and scatter heat, so Slack's estimate is left out."]}, "run_times": {"this_calculation": ["The learned potential PET-OMat, finite-difference Hessian to precondition DFT's relaxation, 4 runs (5 atoms): 8 to 10 s each on 4 vCPUs (Intel Xeon), summing to 36 s.", "VASP, rev-vdW-DF2 relaxation in a fixed cell for the elastic constants, 4 runs (5 atoms, 17×17×17 k-mesh, 3 steps): 17 to 24 min each on 16 vCPUs (AMD EPYC), summing to 82 min.", "Together these used 22 vCPU-hours."]}}